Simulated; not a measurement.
{"formula": "Sc4IrPd2Ag", "space_group": "R-3m", "property": "relaxed structure and formation energy", "method": {"name": "r²SCAN", "program": "dft", "known_error": "On alloys and other crystals with few anions or none in our tests, it missed measured formation enthalpies by 0.05 eV per atom and volumes by 1.5% on average. Its competing phases and elements may have used any of our builds. Put on one zero, their energies agreed within 0.13 meV per atom in nine of ten, but about one magnetic run in fifty ended in another state."}, "notes": ["A learned potential took the relaxation's first steps, and DFT finished it. No distortion of lower symmetry was looked for, except any that an order of spins or orbitals brings, so the crystal may be unstable against one.", "The values with spin–orbit coupling rest on a further run, with no atom moved. All the others leave it out.", "The hull is built from a list of measured and predicted phases of these elements, in the same method. Most of those were relaxed by a learned potential and then loosely by DFT, which in a few left the potential's cell as it was.", "In our tests the cohesive energies of 22 transition metals missed by 0.4 eV per atom on average, and a compound carries its elements' errors in proportion.", "The states at the Fermi level are averaged over about 0.1 eV.", "A label such as Sc1 counts that element's sites, in the structure's order.", "Our list of phases has no other structure of this formula, so none was compared."], "values": {"formation_energy_eV_per_atom": -0.816, "energy_above_hull_meV_per_atom": 6, "cohesive_energy_eV_per_atom": 5.1, "band_gap_eV": 0.0, "states_at_fermi_level_per_eV_per_atom": 0.52, "unenhanced_sommerfeld_coefficient_mJ_per_K2_per_mol_of_atoms": 1.23, "density_g_per_cm3": 7.98, "volume_Å3_per_atom": 18.03, "magnetic_order": "none", "formation_energy_with_spin_orbit_eV_per_atom": -0.811, "band_gap_with_spin_orbit_eV": 0.0, "states_at_fermi_level_with_spin_orbit_per_eV_per_atom": 0.54, "dimensions_of_bonding": 3, "is_polar": false, "nearest_neighbours_Å": {"Sc–Ir": 2.75, "Sc–Pd": 2.78, "Sc–Ag": 2.9}, "neighbours": {"Sc1": "1 Ir at 2.75 Å, 4 Pd (3 at 2.82 and 1 at 3.00 Å), 3 Ag at 2.90 Å and 6 Sc (3 at 3.29 and 3 at 3.45 Å)", "Sc2": "4 Pd (1 at 2.78 and 3 at 2.89 Å), 3 Ir at 2.83 Å, 1 Ag at 2.97 Å and 6 Sc (3 at 3.20 and 3 at 3.29 Å)", "Ir": "8 Sc (2 at 2.75 and 6 at 2.83 Å) and 6 Pd at 3.30 Å", "Pd": "8 Sc at 2.78 to 3.00 Å, 3 Ir at 3.30 Å and 3 Ag at 3.31 Å", "Ag": "8 Sc (6 at 2.90 and 2 at 2.97 Å) and 6 Pd at 3.31 Å"}, "lowest_mixture_of_other_formulas": [{"formula": "Sc4Ir2Pd", "space_group": "R-3m", "share_of_atoms": 0.438, "formation_energy_eV_per_atom": -0.976, "structure_is_from": "Alexandria"}, {"formula": "ScPd", "space_group": "Pm-3m", "share_of_atoms": 0.375, "formation_energy_eV_per_atom": -0.908, "structure_is_from": "the Materials Project"}, {"formula": "ScAg2", "space_group": "I4/mmm", "share_of_atoms": 0.188, "formation_energy_eV_per_atom": -0.292, "structure_is_from": "the Materials Project"}], "energy_above_that_mixture_meV_per_atom": 6}, "structure": {"cell": {"a": 4.661, "c": 22.995}, "sites": [["Sc", "6c", 0, 0, 0.1198], ["Sc", "6c", 0, 0, 0.371], ["Ir", "3a", 0, 0, 0], ["Pd", "6c", 0, 0, 0.2501], ["Ag", "3b", 0, 0, 0.5]], "relaxed_in": "r²SCAN", "before_relaxation": {"source": "a calculated one from the Alexandria database", "space_group": "R-3m", "cell": {"a": 4.689, "c": 23.093}, "sites": [["Sc", "6c", 0, 0, 0.1198], ["Sc", "6c", 0, 0, 0.3709], ["Ir", "3a", 0, 0, 0], ["Pd", "6c", 0, 0, 0.2497], ["Ag", "3b", 0, 0, 0.5]]}}, "notes_on_the_results": {"notes": ["The formation energy is relative to hcp Sc (ferromagnetic in r²SCAN, unlike the real metal; the moments lower that metal by about 40 meV per Sc atom), fcc Ir, fcc Pd (ferromagnetic in r²SCAN, unlike the real metal; the moments lower that metal by about 10 meV per Pd atom) and fcc Ag.", "No lower state came from starting with parallel spins."]}, "run_times": {"relaxation_and_ground_state": ["The learned potential PET-MAD, first guess at the structure, which DFT may not use (8 atoms): 17 s on 4 vCPUs (Intel Xeon).", "r²SCAN single point, 5 runs (8 atoms): from 9 s (256 k-points, light settings) to 21 s (784 k-points) on 4 vCPUs (AMD EPYC), summing to 72 s.", "r²SCAN relaxation (8 atoms, 256 k-points, 4 steps): 15 s on 4 vCPUs (AMD EPYC).", "r²SCAN single point with band energies (8 atoms, 338 k-points, bands at 154 k-points): 23 s on 4 vCPUs (AMD EPYC).", "r²SCAN single point with density of states (8 atoms, 196 k-points, 1,568-point k-mesh for the density of states): 15 s on 4 vCPUs (AMD EPYC).", "r²SCAN+SOC single point with density of states (8 atoms, 196 k-points, 1,568-point k-mesh for the density of states): 20 s on 16 vCPUs (AMD EPYC).", "Together these used 15 vCPU-minutes."]}}